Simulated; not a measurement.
{"formula": "LiGaO2", "space_group": "Pna2_1", "property": "the electronic and static permittivities, Born charges and optical vibrations at Γ", "method": {"name": "the dielectric response, starting from the crystal as relaxed in revPBE", "program": "our DFT code", "run_in": "revPBE", "as_run": ["Our DFT code calculated the response to a field and the vibrations at Γ by perturbation theory in revPBE, for the relaxed crystal."], "by_quantity": ["birefringence: revPBE, of the electrons alone, at long wavelengths; in size", "refractive index: revPBE, of the electrons alone, at long wavelengths"], "in_general": "Perturbation theory gives the electronic permittivity and, except in most magnets, the Born charges. Where it can't take the ground state's functional, another stands in. Harmonic vibrations give the ions' part. Against measurements, r²SCAN's electronic permittivity was typically 5% off (HSE06's 2%), at worst 31% high or 66% low, and the top frequency 3%. Across 120 crystals, r²SCAN's static permittivity was typically 4% off below 20, and 21% above. Our DFT code gives the electrons' response and force constants. A repeat uses VASP. Our own scripts take slopes where runs give only forces or Berry phases, impose symmetry and sum rules, find the modes, and apply Gonze and Lee's formulas."}, "notes": ["Our DFT code calculated the response to a field and the vibrations at Γ by perturbation theory in revPBE, for the relaxed crystal."], "structure": {"cell": {"a": 5.507, "b": 6.511, "c": 5.14}, "sites": [["Li", "4a", 0.0829, 0.1246, 0], ["Ga", "4a", 0.08, 0.6261, -0.0045], ["O", "4a", 0.068, 0.6123, 0.6284], ["O", "4a", 0.0939, 0.1387, 0.6036]], "relaxed_in": "revPBE", "starting_structure": "a measured one from the Crystallography Open Database"}, "values": {"electronic_permittivity": 3.3, "static_permittivity": 7.5, "refractive_index": 1.816, "birefringence": 0.039, "lowest_optical_vibration_at_Γ_in_cm⁻¹": 123, "highest_vibration_at_Γ_without_the_longitudinal_shift_in_cm⁻¹": 660, "highest_vibration_at_Γ_with_the_longitudinal_shift_in_cm⁻¹": 717}, "notes_on_the_results": {"notes": ["Electronic permittivity ε∞, with the ions held: 3.35 along a, 3.21 along b and 3.34 along c, with a mean of 3.30. Well below the gap and above the vibrations, the mean gives a refractive index of 1.816, and the birefringence is 0.039.", "Born charges in e, as means over directions: Li +1.05, Ga +2.67, O1 −1.85 (principal values −2.48, −1.66 and −1.42), O2 −1.86 (principal values −2.47, −1.67 and −1.45). For a shift and a field along c they are +1.06, +2.73, −2.26 and −1.53.", "Static permittivity, with the ions free and the cell held: 7.56 along a, 6.92 along b and 8.16 along c, with a mean of 7.54. Of the 4.25 that the ions add to the mean, 0.56 comes from the vibration at 476 cm⁻¹ (kinetic energy 77% O and 22% Ga), 0.56 from that at 369 cm⁻¹ (72% Li and 26% O) and 0.54 from that at 352 cm⁻¹ (87% Li and 11% O). The lowest vibration that adds 0.1 or more is at 277 cm⁻¹ (73% O and 20% Ga), and adds 0.15. The polar vibrations' mean frequency, weighted by what each adds and taken over inverse squares, is 388 cm⁻¹. That leaves out those under 277 cm⁻¹, which together add only 0.08.", "Optical vibrations at Γ, without the longitudinal shift, run from 123 to 660 cm⁻¹, and number 45. The lowest one's kinetic energy is 81% Ga and 18% O, and the highest one's 99% O. With the field that a long polar wave brings, the highest frequency in any direction is 717 cm⁻¹, and that vibration's kinetic energy is 78% O and 14% Ga."]}, "run_times": {"this_calculation": ["Our DFT code, revPBE DFPT Γ-point phonons, permittivity and Born charges with their ground state (16 atoms, 48 k-points, 192-point k-mesh for the field's response in a reduced basis): 78 s on 16 vCPUs (AMD EPYC)."]}}